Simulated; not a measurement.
{"formula": "BaMn2As2", "space_group": "I4/mmm", "property": "sound speeds, the Debye temperature, and rough estimates of the thermal conductivity", "method": {"name": "Christoffel's equation for sound, starting from the crystal as relaxed in optB86b-vdW", "program": "VASP 6.6.1", "run_in": "optB86b-vdW", "by_quantity": ["Debye temperature, longitudinal speed of sound, transverse speed of sound: optB86b-vdW, from the elastic constants"], "in_general": "The elastic constants, from strained cells in the ground state's own method, give the speeds and the Debye temperature. Cahill's model gives the conductivity of a glass, and Slack's formula a rough one for the crystal, with no scattering calculated and the anharmonicity guessed from Poisson's ratio. In our test on 51 measured crystals, with r²SCAN's elastic constants, Slack's was typically off by a factor of 2.6, either way. The ground state's own program gives the stresses. Our own scripts fit the elastic constants to them, and apply the published formulas."}, "values": {"longitudinal_sound_speed_of_a_polycrystal_in_km/s": 4.0, "shear_sound_speed_of_a_polycrystal_in_km/s": 2.33, "Debye_mean_of_the_sound_speeds_in_km/s": 2.58, "highest_sound_speed_in_any_direction_in_km/s": 4.18, "lowest_sound_speed_in_any_direction_in_km/s": 2.1, "acoustic_impedance_of_a_polycrystal_in_MRayl": 24.4, "Debye_temperature_from_the_elastic_constants_in_K": 275, "least_lattice_thermal_conductivity_at_300_K_by_Cahill's_model_in_W/(m_K)": 0.59, "lattice_thermal_conductivity_at_300_K_by_Slack's_formula_in_W/(m_K)": null}, "structure": {"cell": {"a": 4.052, "c": 13.173}, "sites": [["Ba", "2a", 0, 0, 0], ["Mn", "4d", 0, 0.5, 0.25], ["As", "4e", 0, 0, 0.3587]], "relaxed_in": "optB86b-vdW", "starting_structure": "a calculated one from the Materials Project"}, "notes_on_the_results": {"notes": ["Sound, from the elastic constants by VASP's optB86b-vdW: in a polycrystal 4.00 km/s lengthwise and 2.33 in shear, from a bulk modulus of 53.3 GPa, a shear modulus of 33.1 GPa and a density of 6.10 g/cm³. Its acoustic impedance is 24.4 MRayl.", "The three waves' speeds in km/s are 4.18, 2.46 and 2.31 along a; 3.62, 2.31 and 2.31 along c. Over all directions they range from 2.10 to 4.18.", "Debye temperature: 275 K, from a mean speed of 2.58 km/s, which is over the single crystal's directions and weights the slowest waves most.", "Cahill's model gives 0.59 W/(m K) at 300 K for the conductivity that its lattice would have as a glass, which is roughly the least that it could have.", "In optB86b-vdW it is a metal, whose electrons carry and scatter heat, so Slack's estimate is left out."]}, "run_times": {"this_calculation": ["The learned potential PET-OMat, finite-difference Hessian to precondition DFT's relaxation, 5 runs (5 atoms): 10 to 11 s each on 4 vCPUs (Intel Xeon), summing to 52 s.", "VASP, optB86b-vdW relaxation in a fixed cell for the elastic constants, 5 runs (5 atoms, 17×17×17 k-mesh, spin-polarised): from 13 min (2 steps) to 3.1 h (4 steps) on 16 vCPUs, summing to 7.2 h.", "Together these used 116 vCPU-hours."]}}